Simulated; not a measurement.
{"material": "amorphous SiO₂/largely crystalline HfO₂ with an oxide layer of C, at 3.6×10¹⁴ cations/cm²", "family": "thinner and thicker dipole layers between amorphous silica and largely crystalline hafnia", "design": {"dopant": "C", "codopant": null, "share": 50, "cations": 4}, "added_cations_1e14_per_cm2": {"C": 3.63}, "method": "Learned potentials made this structure. NEP89 quenched the two films, and PET-MAD relaxed them, and then, with every mass set to 25 u, melted the middle of the stack at 5000 K, held it at 3200 K for 4.5 ps, cooled it to 1400 K in 9 ps and then to 100 K, and relaxed it. r²SCAN at 500 eV (PAW, Γ point, dipole correction) then relaxed it for up to 12 steps, towards 0.12 eV/Å. Atoms tagged 0 stayed where the potentials put them, and those tagged 2 moved as one body. The undoped stacks' and crystalline oxides' values were calculated beforehand in the DFT code, with the same PAW files. A threshold shift is the vacuum step of a blank, which is the same stack with a layer of HfO₂, less this stack's. In trials with C alone, at eight cations a cell, no chain of bonds joined the silica to the hafnia in 12 of 16 cells. The shift of such a cell is that of two separate faces with the oxide between them, and not of a bonded gate stack. About half of the carbon was free CO₂. The blank's layer has as many cations as this one. What HSE06 adds to the blank is taken from a blank with eight. No cell was tested for whether bonds still join the silica to the hafnia.", "check_against_measurements": "At this dose the method failed its check. With La, Al and Y, mean shifts from the blank were 0.165 V off, where predicting no shift gives 0.166, though the three came out in the measured order. From the stack with no layer, which wasn't the check's zero, they were 0.05 V off. The measured values were interpolated or scaled from other doses, and the other elements and quantities are unchecked at this one. No measured shift was compared for C.", "limits": "There is no silicon channel, gate metal or fixed charge, and the layer was put at the interface by hand. The potentials have no explicit long-range electrostatics. PET-MAD's energies favour large dipoles more than r²SCAN's do, so it probably exaggerates differences between layers. The slab's free faces can set its gap. The melt's height is fixed by an assumed volume for each oxide, which the added thickness mostly repeats.", "note": "This is one small glass. Its step scatters from glass to glass by 0.6 to 1.2 V, depending on the layer, so only the mean of many is a prediction. A state's shares are as the DFT code divides it among the atoms, and another division would give other shares.", "zero_of_the_shifts": "The blank only adds HfO₂ to HfO₂, which should shift nothing, yet its vacuum step lies 0.21 ± 0.05 V from that of the stack with no layer, for an unknown cause. So the zero of these shifts is unsure by about that much, and those from the blank were mostly more negative than the measured ones.", "r2SCAN": {"vacuum_step_hafnia_less_silica_eV": -1.757, "slab_gap_eV": 3.463, "highest_filled_state_shares": {"Si": 0.03, "O": 0.95, "Hf": 0.02, "C": 0.0}, "lowest_empty_state_shares": {"Si": 0.0, "O": 0.39, "Hf": 0.61, "C": 0.0}, "threshold_shift_V": 0.422, "largest_force_left_eV_per_angstrom": 0.172, "dopants": {"C": {"effective_coordination_number": 2.45, "oxygen_bond_angstrom": 1.219, "share_of_its_oxygens_on_Si": 0.2, "share_of_its_oxygens_on_Hf": 0.4}}, "Si_O_Si_bridges": 43, "oxygens_on_one_Si": 10, "O_O_bonds": 0}, "structure_from_the_learned_potentials": {"cell_angstrom": [10.5, 10.5, 29.0], "elements": "Si O O Si Si O O O O Si O O O Si O Si O Si O O O O Si O Si Si Si Si O O Si O O O Si Si Si Si O O O O Si O O O Si O O O O O O O O Si O O O O O O O O O Si O Si O Si O Si O O O Hf O O Hf O Hf Hf Hf O O Hf Hf O Hf O O O Hf O Hf O O O O O Hf Hf O O Hf O Hf O O O O O O Hf Hf O O Hf O O O O O Hf O Hf O O O Hf O Hf O O O Hf Hf O O Hf O O O O C O C O O O O O C C O O", "tags": "011110101110101011011100011100110011010010000101001111111101111000100001212211212121211222211211112122212211112111122122121122222212211212112121111111111111", "positions_angstrom": [[6.169, 8.598, 8.719], [1.194, 8.399, 12.637], [8.989, 1.017, 10.367], [10.443, 8.997, 11.831], [8.025, 4.853, 12.46], [3.147, 6.063, 6.96], [4.047, 5.174, 10.08], [7.966, 6.501, 6.216], [5.4, 8.125, 10.075], [7.88, 7.686, 12.404], [2.926, 7.198, 14.151], [3.481, 0.656, 8.38], [2.681, 10.35, 15.017], [1.668, 5.991, 7.65], [5.107, 6.317, 12.075], [1.436, 3.488, 6.351], [3.064, 7.999, 17.492], [2.627, 7.742, 12.62], [7.749, 8.847, 8.91], [0.576, 3.586, 18.268], [4.953, 1.185, 10.445], [2.494, 6.472, 11.697], [9.06, 3.06, 6.696], [9.16, 4.525, 7.341], [2.323, 1.757, 8.567], [9.681, 1.184, 11.859], [5.126, 4.844, 11.346], [2.49, 5.66, 10.331], [2.502, 4.258, 5.338], [5.231, 5.897, 5.56], [8.812, 7.849, 9.634], [9.388, 5.012, 11.548], [0.892, 1.212, 9.089], [1.892, 6.64, 9.13], [5.24, 7.901, 11.672], [2.421, 1.234, 14.095], [6.396, 6.218, 6.704], [2.175, 6.666, 17.283], [6.425, 4.864, 7.641], [9.197, 1.808, 7.73], [7.821, 6.297, 13.222], [5.918, 7.503, 7.559], [6.14, 3.351, 7.064], [2.119, 2.193, 7.015], [5.834, 2.175, 8.134], [2.857, 2.514, 9.948], [3.899, 4.96, 5.987], [3.881, 8.641, 12.193], [10.445, 3.09, 5.756], [4.702, 3.563, 6.315], [10.451, 2.667, 11.991], [3.112, 1.346, 12.561], [9.884, 3.301, 9.594], [8.739, 1.125, 13.11], [6.744, 4.529, 11.442], [3.809, 2.084, 11.249], [4.448, 3.461, 11.882], [0.315, 0.044, 11.783], [7.493, 2.953, 6.181], [1.377, 4.549, 10.673], [7.973, 7.203, 10.849], [10.148, 8.497, 10.299], [3.028, 2.385, 15.099], [9.209, 6.753, 8.548], [0.376, 6.528, 6.729], [5.028, 0.92, 8.798], [6.483, 8.499, 12.518], [9.854, 1.72, 9.212], [5.696, 10.062, 8.298], [9.309, 6.097, 7.099], [1.32, 4.409, 7.71], [10.426, 3.939, 10.954], [7.344, 10.26, 21.845], [7.343, 8.226, 18.372], [2.091, 2.524, 23.61], [5.595, 3.896, 22.135], [2.629, 5.062, 14.743], [3.751, 10.32, 18.369], [3.846, 6.479, 23.238], [4.86, 6.562, 19.291], [2.094, 3.894, 22.137], [7.394, 10.147, 19.131], [9.094, 9.146, 22.138], [6.067, 1.227, 19.492], [5.597, 5.334, 23.661], [7.342, 2.973, 19.344], [3.928, 4.751, 19.239], [7.343, 7.734, 21.653], [0.346, 6.481, 23.238], [0.341, 7.733, 21.653], [9.094, 7.775, 23.611], [5.411, 3.661, 20.062], [2.257, 10.133, 16.95], [5.596, 0.084, 23.66], [2.005, 3.362, 16.44], [5.838, 6.718, 15.867], [9.352, 6.609, 19.677], [8.969, 8.019, 15.568], [2.091, 7.774, 23.613], [7.314, 2.533, 17.331], [2.093, 9.145, 22.139], [7.346, 6.481, 23.237], [3.839, 7.733, 21.654], [5.646, 9.186, 20.059], [0.344, 1.231, 23.235], [0.344, 10.258, 21.847], [0.35, 1.762, 19.038], [7.177, 4.944, 18.774], [5.644, 4.434, 15.516], [0.355, 3.638, 15.538], [0.34, 2.482, 21.651], [3.62, 2.943, 18.274], [1.524, 6.717, 15.773], [0.177, 5.036, 19.562], [7.287, 6.715, 19.544], [9.094, 0.084, 23.661], [3.838, 2.482, 21.652], [9.637, 2.475, 14.388], [0.346, 5.01, 21.848], [2.095, 0.083, 23.662], [2.08, 8.736, 20.052], [5.592, 2.526, 23.606], [2.003, 1.252, 19.931], [3.987, 1.521, 19.568], [2.097, 5.333, 23.662], [3.845, 1.232, 23.236], [9.092, 2.526, 23.607], [3.845, 5.009, 21.847], [5.592, 7.775, 23.609], [9.095, 3.896, 22.135], [9.175, 3.796, 20.067], [7.345, 1.232, 23.234], [3.844, 10.258, 21.848], [8.836, 1.305, 19.215], [2.131, 4.658, 20.11], [5.594, 9.146, 22.136], [3.96, 8.393, 19.386], [7.34, 2.485, 21.65], [1.384, 1.417, 17.255], [0.186, 8.306, 19.399], [9.096, 5.334, 23.661], [9.098, 9.31, 20.047], [7.345, 5.011, 21.845], [0.593, 9.378, 17.795], [2.371, 6.242, 14.835], [7.371, 0.287, 17.179], [8.941, 6.986, 16.083], [8.346, 3.812, 13.623], [0.824, 1.396, 14.085], [2.969, 5.258, 17.408], [8.941, 5.958, 16.625], [8.666, 1.524, 15.911], [5.76, 5.574, 15.679], [7.773, 1.45, 16.802], [9.142, 8.625, 12.724], [0.977, 6.609, 18.375]]}, "structure_after_r2SCAN": {"cell_angstrom": [10.5, 10.5, 29.0], "elements": "Si O O Si Si O O O O Si O O O Si O Si O Si O O O O Si O Si Si Si Si O O Si O O O Si Si Si Si O O O O Si O O O Si O O O O O O O O Si O O O O O O O O O Si O Si O Si O Si O O O Hf O O Hf O Hf Hf Hf O O Hf Hf O Hf O O O Hf O Hf O O O O O Hf Hf O O Hf O Hf O O O O O O Hf Hf O O Hf O O O O O Hf O Hf O O O Hf O Hf O O O Hf Hf O O Hf O O O O C O C O O O O O C C O O", "tags": "011110101110101011011100011100110011010010000101001111111101111000100001212211212121211222211211112122212211112111122122121122222212211212112121111111111111", "positions_angstrom": [[6.169, 8.598, 8.719], [1.177, 8.506, 12.63], [8.947, 1.073, 10.373], [10.421, 9.071, 11.806], [8.01, 4.943, 12.423], [3.147, 6.063, 6.96], [4.034, 5.257, 10.096], [7.966, 6.501, 6.216], [5.406, 8.108, 10.057], [7.863, 7.758, 12.383], [3.022, 7.429, 14.073], [3.481, 0.656, 8.38], [2.784, 10.61, 14.943], [1.668, 5.991, 7.65], [5.064, 6.396, 12.111], [1.436, 3.488, 6.351], [2.827, 8.397, 17.371], [2.625, 7.894, 12.538], [7.749, 8.847, 8.91], [0.371, 3.81, 18.088], [4.957, 1.22, 10.433], [2.452, 6.579, 11.687], [9.06, 3.06, 6.696], [9.16, 4.525, 7.341], [2.323, 1.757, 8.567], [9.625, 1.238, 11.872], [5.11, 4.934, 11.349], [2.473, 5.708, 10.353], [2.502, 4.258, 5.338], [5.231, 5.897, 5.56], [8.816, 7.858, 9.624], [9.368, 5.069, 11.5], [0.892, 1.212, 9.089], [1.892, 6.64, 9.13], [5.225, 7.963, 11.651], [2.441, 1.449, 14.004], [6.396, 6.218, 6.704], [1.994, 7.036, 17.125], [6.425, 4.864, 7.641], [9.197, 1.808, 7.73], [7.827, 6.379, 13.216], [5.918, 7.503, 7.559], [6.14, 3.351, 7.064], [2.119, 2.193, 7.015], [5.834, 2.175, 8.134], [2.877, 2.585, 9.889], [3.899, 4.96, 5.987], [3.869, 8.771, 12.057], [10.445, 3.09, 5.756], [4.702, 3.563, 6.315], [10.386, 2.728, 12.001], [3.078, 1.453, 12.468], [9.926, 3.31, 9.58], [8.727, 1.179, 13.156], [6.726, 4.651, 11.414], [3.826, 2.163, 11.191], [4.468, 3.524, 11.844], [0.278, 0.12, 11.764], [7.493, 2.953, 6.181], [1.383, 4.583, 10.736], [7.975, 7.235, 10.848], [10.146, 8.53, 10.286], [3.024, 2.693, 14.899], [9.209, 6.753, 8.548], [0.376, 6.528, 6.729], [5.028, 0.92, 8.798], [6.466, 8.568, 12.491], [9.854, 1.72, 9.212], [5.696, 10.062, 8.298], [9.309, 6.097, 7.099], [1.32, 4.409, 7.71], [10.412, 3.983, 10.942], [7.174, 10.771, 21.692], [7.144, 8.645, 18.281], [1.92, 3.035, 23.457], [5.424, 4.407, 21.982], [2.693, 5.332, 14.696], [3.635, 10.72, 18.22], [3.676, 6.99, 23.085], [4.668, 6.994, 19.17], [1.924, 4.405, 21.984], [7.227, 10.585, 19.003], [8.923, 9.657, 21.985], [5.908, 1.69, 19.337], [5.426, 5.845, 23.508], [7.19, 3.421, 19.173], [3.78, 5.174, 19.11], [7.172, 8.245, 21.5], [0.176, 6.992, 23.085], [0.171, 8.244, 21.5], [8.923, 8.286, 23.458], [5.284, 4.146, 19.928], [2.205, 10.468, 16.807], [5.425, 0.595, 23.508], [2.006, 3.695, 16.228], [5.762, 6.92, 15.684], [9.214, 7.0, 19.524], [8.565, 8.56, 15.497], [1.921, 8.285, 23.46], [7.23, 2.933, 17.151], [1.923, 9.656, 21.986], [7.175, 6.992, 23.084], [3.668, 8.244, 21.501], [5.449, 9.685, 19.924], [0.174, 1.742, 23.082], [0.174, 10.769, 21.694], [0.228, 1.841, 18.636], [6.984, 5.384, 18.544], [5.684, 4.679, 15.07], [0.374, 3.935, 15.294], [0.17, 2.993, 21.498], [3.52, 3.359, 18.129], [1.462, 7.001, 15.573], [0.016, 5.322, 19.291], [7.179, 7.1, 19.409], [8.924, 0.595, 23.508], [3.667, 2.993, 21.499], [9.654, 2.626, 14.331], [0.175, 5.521, 21.695], [1.924, 0.594, 23.509], [1.923, 9.139, 19.912], [5.421, 3.036, 23.454], [1.827, 1.661, 19.73], [3.824, 1.93, 19.423], [1.926, 5.844, 23.51], [3.674, 1.742, 23.083], [8.921, 3.036, 23.454], [3.674, 5.52, 21.695], [5.421, 8.286, 23.456], [8.924, 4.407, 21.982], [8.935, 4.312, 19.929], [7.174, 1.743, 23.081], [3.673, 10.769, 21.695], [8.659, 1.733, 19.086], [1.951, 5.061, 19.925], [5.423, 9.657, 21.984], [3.809, 8.81, 19.272], [7.169, 2.996, 21.498], [1.456, 1.789, 16.967], [0.019, 8.692, 19.312], [8.925, 5.845, 23.508], [8.942, 9.731, 19.905], [7.175, 5.522, 21.692], [0.414, 10.143, 17.915], [2.401, 6.509, 14.74], [7.254, 0.69, 17.05], [8.678, 7.493, 15.933], [8.297, 3.881, 13.572], [0.838, 1.524, 14.068], [2.818, 5.666, 17.31], [8.822, 6.432, 16.388], [8.818, 1.865, 16.045], [5.739, 5.798, 15.37], [7.746, 1.834, 16.739], [9.12, 8.704, 12.695], [0.741, 7.032, 18.144]]}, "run_times": ["melt and quench of 2 cells with the learned potential PET-MAD, 64 runs (156 atoms): 2,138 to 4,787 s each on 4 vCPUs (AMD EPYC, Intel Xeon).", "r²SCAN relaxation, 121 runs (156 atoms): 128 to 679 s each on 16 vCPUs (AMD EPYC, Intel Xeon).", "HSE06 single point, 3 runs (156 atoms): 426 to 552 s each on 16 vCPUs (AMD EPYC)."]}